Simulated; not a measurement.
{"formula": "Ca4As2O", "space_group": "I4/mmm", "property": "band gap", "method": {"name": "HSE06, without phonons or spin–orbit coupling, but for the values that name the coupling", "program": "dft", "known_error": "In our tests on 150 semiconductors to which it gave 1 to 4 eV, HSE06 missed the measured gap by 0.3 eV on average, and was up to about 1 eV too narrow in ionic ones."}, "notes": ["In our tests on 16 gaps under 4 eV, HSE06 with the coupling was 0.2 eV narrower than measured on average, and it can be 1 eV narrower in an ionic crystal.", "Coordinates of k are in the reciprocal axes of the conventional cell."], "structure": {"cell": {"a": 4.535, "c": 15.385}, "sites": [["Ca", "4c", 0, 0.5, 0], ["Ca", "4e", 0, 0, 0.1713], ["As", "4e", 0, 0, 0.363], ["O", "2a", 0, 0, 0]], "relaxed_in": "r²SCAN", "starting_structure": "a calculated one from the Materials Project"}, "values": {"band_gap_eV": 1.94, "gap_type": "indirect", "valence_top_at": "Γ", "conduction_bottom_at": "zone-boundary point k = (0, 0, 1)", "least_direct_gap_eV": 2.21, "least_direct_gap_at": "zone-boundary point k = (0, 0, 1)", "band_gap_with_spin_orbit_eV": 1.87}, "ground_state": {"method": "r²SCAN", "program": "dft", "energy_above_hull_meV_per_atom": 0, "band_gap_eV": 1.58, "magnetic_order": "none"}, "notes_on_the_results": {"notes": ["The gap with spin–orbit coupling is HSE06's, less the 0.07 eV that the coupling takes from the gap in r²SCAN on this structure."]}, "run_times": {"this_property": ["HSE06 single point with band energies (7 atoms, 75 k-points, bands at 1 k-point): 24 s on 16 vCPUs (AMD EPYC).", "r²SCAN+SOC single point with band energies (7 atoms, 75 k-points, with a search for the band edges): 27 s on 16 vCPUs (AMD EPYC).", "Together these used 14 vCPU-minutes.", "Of these, the runs added for a study of the band edges with spin–orbit coupling used 7.2 vCPU-minutes."]}}